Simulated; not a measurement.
{"formula": "FeCo7Rh2", "space_group": "P-1", "property": "relaxed structure and formation energy", "method": {"name": "r²SCAN", "program": "dft", "known_error": "On magnetic metals in our tests, it missed measured formation enthalpies by 0.08 eV per atom and volumes by 2% on average. Its competing phases and elements may have used any of our builds. Put on one zero, their energies agreed within 0.13 meV per atom in nine of ten, but about one magnetic run in fifty ended in another state."}, "notes": ["A learned potential took the relaxation's first steps, and DFT finished it. No distortion of lower symmetry was looked for, except any that an order of spins or orbitals brings, so the crystal may be unstable against one.", "The hull is built from a list of measured and predicted phases of these elements, in the same method. Most of those were relaxed by a learned potential and then loosely by DFT, which in a few left the potential's cell as it was.", "In our tests the cohesive energies of 22 transition metals missed by 0.4 eV per atom on average, and a compound carries its elements' errors in proportion.", "The states at the Fermi level are averaged over about 0.1 eV.", "A label such as Co1 counts that element's sites, in the structure's order.", "The formation energy is relative to ferromagnetic bcc Fe, ferromagnetic fcc Co (lower in r²SCAN than its usual form) and fcc Rh.", "Our list of phases has no other structure of this formula, so none was compared.", "r²SCAN puts the magnetic metals Cr, Fe and Co too low in energy beside many of their compounds, so one that has been made can seem unstable, most of all where that element is among its competing phases. In our tests, the formation energies of CoSb, Co₂P, Zr₂Co, HfCo₂, FeGe, FeSi and Cr₃Si lay about 0.1 to 0.2 eV per atom above measured ones, but those of Pt's alloys with Cr or Fe (CrPt₃, FePt, FePt₃ and Fe₃Pt) lay about as far below.", "The calculation leaves out spin–orbit coupling, which is strong on Rh, and can change or remove the moments, and with them the order and any gap.", "r²SCAN can give a metal moments that are too large, or that the real one lacks, and can choose the wrong order."], "structure": {"cell": {"a": 4.409, "b": 4.42, "c": 6.766, "alpha": 102.51, "beta": 109, "gamma": 99.59}, "sites": [["Fe", "1a", 0, 0, 0], ["Co", "1g", 0, 0.5, 0.5], ["Co", "2i", 0.1999, 0.5943, 0.2011], ["Co", "2i", 0.3969, 0.6944, 0.8987], ["Co", "2i", 0.4039, 0.2082, 0.4015], ["Rh", "2i", 0.2085, 0.102, 0.7044]], "relaxed_in": "r²SCAN", "before_relaxation": {"source": "a calculated one from the Alexandria database", "space_group": "P-1", "cell": {"a": 4.416, "b": 4.433, "c": 6.787, "alpha": 102.23, "beta": 108.96, "gamma": 99.8}, "sites": [["Fe", "1a", 0, 0, 0], ["Co", "1g", 0, 0.5, 0.5], ["Co", "2i", 0.1977, 0.5899, 0.1992], ["Co", "2i", 0.3975, 0.6948, 0.8994], ["Co", "2i", 0.4063, 0.2114, 0.4008], ["Rh", "2i", 0.2085, 0.1023, 0.7046]]}}, "values": {"formation_energy_eV_per_atom": 0.004, "energy_above_hull_meV_per_atom": 60, "cohesive_energy_eV_per_atom": 4.86, "band_gap_eV": 0.0, "states_at_fermi_level_per_eV_per_atom": 0.72, "unenhanced_sommerfeld_coefficient_mJ_per_K2_per_mol_of_atoms": 1.7, "density_g_per_cm3": 9.52, "volume_Å3_per_atom": 11.76, "magnetic_order": "ferromagnetic", "kind_of_order_is_decided_in_this_method": true, "net_moment_μB_per_formula_unit": 17.92, "dimensions_of_bonding": 3, "is_polar": false, "nearest_neighbours_Å": {"Co–Co": 2.49, "Co–Rh": 2.52, "Fe–Co": 2.54}, "neighbours": {"Fe": "10 Co at 2.54 to 2.58 Å and 2 Rh at 2.55 Å [cuboctahedron]", "Co1": "8 Co (2 at 2.52, 4 at 2.54 and 2 at 2.55 Å) and 4 Rh at 2.57 Å [cuboctahedron]", "Co2": "8 Co at 2.51 to 2.61 Å, 2 Rh at 2.53 and 2.58 Å and 2 Fe at 2.54 and 2.58 Å [cuboctahedron]", "Co3": "3 Rh (1 at 2.52 and 2 at 2.54 Å), 7 Co at 2.52 to 2.60 Å and 2 Fe at 2.55 and 2.57 Å [cuboctahedron]", "Co4": "8 Co at 2.49 to 2.61 Å, 3 Rh (1 at 2.54, 1 at 2.57 and 1 at 2.60 Å) and 1 Fe at 2.57 Å [cuboctahedron]", "Rh": "10 Co at 2.52 to 2.60 Å, 1 Fe at 2.55 Å and 1 Rh at 2.63 Å [cuboctahedron]"}, "lowest_mixture_of_other_formulas": [{"formula": "Co7Rh6", "space_group": "R-3m", "share_of_atoms": 0.433, "formation_energy_eV_per_atom": -0.029, "structure_is_from": "our own calculations"}, {"formula": "Co", "share_of_atoms": 0.333}, {"formula": "Fe3Co4", "space_group": "I4/mmm", "share_of_atoms": 0.233, "formation_energy_eV_per_atom": -0.189, "structure_is_from": "Alexandria"}], "energy_above_that_mixture_meV_per_atom": 60}, "run_times": {"relaxation_and_ground_state": ["The learned potential PET-OMat, first guess at the structure, which DFT may not use (10 atoms): 7 s on 4 vCPUs (AMD EPYC).", "r²SCAN single point (10 atoms, 84 k-points, spin-polarised): 21 s on 4 vCPUs (AMD EPYC).", "r²SCAN single point, 52 runs: from 5 s (10 atoms, 300 k-points, light settings) to 2.0 min (40 atoms, 210 k-points, spin-polarised) on 16 vCPUs, summing to 27 min.", "r²SCAN relaxation, 5 runs (spin-polarised): from 28 s (10 atoms, 400 k-points, 2 steps) to 1.9 min (20 atoms, 180 k-points, 13 steps) on 16 vCPUs, summing to 6.1 min.", "r²SCAN single point with band energies, 3 runs (10 atoms, 847 k-points, spin-polarised): from 56 s (bands at 316 k-points) to 73 s (bands at 315 k-points) on 16 vCPUs (AMD EPYC), summing to 3.3 min.", "Together these used 9.6 vCPU-hours."]}}